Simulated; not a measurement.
{"formula": "K5AgP2", "space_group": "P6_3/mmc", "property": "refractive index and optical absorption", "method": {"name": "r²SCAN+rVV10 by independent particles, moved to HSE06's gap, without excitons, local fields, phonons or spin–orbit coupling", "program": "dft", "known_error": "In our tests on 54 crystals with direct gaps over 1.2 eV, it missed the refractive index measured below the gap by 3% on average, while Abbe numbers were about a quarter too high, and absorption near the edge was often only half the measured."}, "notes": ["The onsets share the error of HSE06's gap. In our tests on 80 compounds of Cu or Ag, HSE06 missed the measured gap by 0.35 eV on average, and was usually too narrow."], "caution": "Some of these results are doubtful; see the notes after them.", "values": {"refractive_index_at_long_wavelengths": 2.37, "electronic_permittivity": 5.63, "refractive_index_at_589_nm": 3.04, "refractive_index_at_589_nm_by_polarisation": {"across c": 2.64, "along c": 3.71}, "birefringence_at_long_wavelengths": 0.487, "birefringence_at_589_nm": 1.071, "abbe_number": null, "onset_of_direct_absorption_at_1_per_μm_eV": 1.88, "onset_above_band_gap_eV": 0.69, "onset_of_direct_absorption_at_10_per_μm_eV": 2.34, "direct_absorption_at_589_nm_per_μm": 5.6, "efficiency_of_an_ideal_solar_cell_0.5_μm_thick_by_direct_absorption_percent": 18.3}, "structure": {"cell": {"a": 5.619, "c": 18.749}, "sites": [["K", "2c", "1/3", "2/3", 0.25], ["K", "4e", 0, 0, 0.1423], ["K", "4f", "1/3", "2/3", 0.0499], ["Ag", "2d", "1/3", "2/3", 0.75], ["P", "4f", "1/3", "2/3", 0.6217]], "relaxed_in": "r²SCAN+rVV10", "starting_structure": "a calculated one from the Alexandria database"}, "ground_state": {"method": "r²SCAN+rVV10", "program": "dft", "energy_above_hull_meV_per_atom": 3, "magnetic_order": "none"}, "notes_on_the_results": {"notes": ["Every transition is moved up by 0.36 eV, which makes the least direct gap 1.26 eV, as in HSE06. The band gap in HSE06 is 1.19 eV, and without phonons nothing is absorbed between the two.", "The transition across r²SCAN+rVV10's least direct gap, at Γ, is forbidden or nearly so: its Kane energy 2|p|²/m is under 0.01 eV. The first transition at that point whose mean Kane energy is 1 eV or more lies 0.71 eV higher.", "Direct absorption that is under 1 per μm, but can still matter in a thick piece, begins at the least direct gap of 1.26 eV.", "Some polarisation reaches 1 per μm at 1.83 eV, and at 1.93 eV all of them do, a spread of 0.10 eV. By axis, it is first reached at 1.83 eV across c and 1.93 eV along c.", "Up to 8 eV, the mean ε₂, smoothed by 0.1 eV, has peaks of 8.5 at 2.8 eV and 8.8 at 4.4 eV.", "Light of 589 nm lies above the direct gap, so the index there is the real part of a complex one, which we haven't tested and which can change fast with the wavelength. The mean index rises by 0.3870 from 656 to 486 nm, for an Abbe number of 5.3, which doesn't count, since the crystal absorbs at or near those wavelengths.", "Sunlight (AM1.5G) offers 40.6 mA/cm² above the band gap of 1.19 eV, of which a film 500 nm thick on a mirror, with no reflection at its front, absorbs 22.6 by direct transitions. With only the radiative loss of a perfect absorber with that gap, a film's efficiency would be 18.3%.", "The remaining notes are on the crystal's structure and ground state.", "At its size, the gap in r²SCAN+rVV10 is typically 20 to 40% too narrow, by our tests, and can be under half the real one."]}, "run_times": {"this_property": ["HSE06 single point with band energies (16 atoms, 50 k-points, bands at 4 k-points): 33 s on 32 vCPUs (Intel Xeon).", "r²SCAN+rVV10 single point with independent-particle optics (16 atoms, 98 k-points, 163 bands, k·p interpolation between the k-points): 1.8 min on 4 vCPUs (Intel Xeon).", "r²SCAN+rVV10 single point with independent-particle optics (16 atoms, 98 k-points, 1 k-point for the optics, 27 empty bands): 54 s on 4 vCPUs (Intel Xeon).", "Together these used 29 vCPU-minutes."]}}